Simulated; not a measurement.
{"formula": "BaPd2S4", "space_group": "P2_1/m", "property": "point defect", "of": {"defect": "P on S's site", "site": ["S", "2e", 0.0263, 0.25, 0.7876]}, "method": {"name": "HSE06 supercell at one k-point, with the atoms held where r²SCAN left them after a search in PBEsol, and corrected for its size", "program": "VASP 6.6.1, with our DFT code for the band gap and the permittivities, and pydefect 0.10.1 for the correction", "known_error": "Only two deep acceptors' levels were checked, which were 0.06 and 0.13 eV deeper than measured."}, "notes": ["Only the nearest neighbours are listed, so longer bonds may be left out."], "caution": "Some of these results are doubtful; see the notes after them.", "structure": {"cell": {"a": 6.753, "b": 6.82, "c": 7.269, "beta": 110.05}, "sites": [["Ba", "2e", 0.285, 0.25, 0.4945], ["Pd", "2a", 0, 0, 0], ["Pd", "2e", 0.517, 0.25, 0.0109], ["S", "2e", 0.0263, 0.25, 0.7876], ["S", "2e", 0.7964, 0.25, 0.5094], ["S", "4f", 0.3675, 0.0046, 0.1443]], "relaxed_in": "r²SCAN", "starting_structure": "a calculated one from the Materials Project"}, "values": {"host_band_gap_eV": 1.78, "stable_charges": null, "transition_levels": [{"charges": "+1/-1", "above_valence_band_eV": null, "below_conduction_band_eV": null}]}, "ground_state": {"method": "r²SCAN", "program": "our DFT code", "energy_above_hull_meV_per_atom": 0, "magnetic_order": "none"}, "notes_on_the_results": {"notes": ["Charges from +1 to −1 were calculated, in a supercell of 56 atoms whose images lie 10.5 Å apart. There, at one mean-value k-point, away from Γ, VASP relaxed eleven defect structures with PBEsol, and then, with r²SCAN, the best at each charge that the defect held. A relaxation stops, often at its first step in the second functional, once it is predicted to gain under 4 meV more in the first or 8 meV in the second, and that gain is counted. One that runs out of steps may have up to 50 meV left. The size correction (after Kumagai and Oba) uses a static permittivity of 12.5 to 15.5 by axis. Of three sites it is on the one that is lowest at a charge of −1, by 0.61 and 1.23 eV in PBEsol. Its other charges were started only there, and on another site its levels may differ.", "VASP then ran HSE06 on two of the defect's structures and on the perfect cell, with the atoms held. Those are the states that were stable in r²SCAN or might become so, and the hybrid hasn't tested any other charge. The valence-band top is the perfect cell's highest level, moved by r²SCAN's step from its k-point to the true top, and the gap of 1.8 eV is HSE06's by our DFT code.", "As the Fermi level rises through the gap, the defect's charge seems to go from +1 to −1. (+1/−1) isn't settled: at a charge of 0, the search for a trapped hole found only one that has at most a quarter of its orbital on any one atom, and whose depth this method can't give. Such a carrier can still be a small polaron that one atom shares with its neighbours. By r²SCAN or r²SCAN+rVV10, with the self-interaction taken out, most that we examined had over two thirds of their orbital on seven atoms. Whatever that state's energy, the charges +1 and −1 cross 0.94 eV above the valence-band top and 0.85 eV below the conduction-band bottom, so the acceptor level is at least that deep. The charge of +1 may not be stable at all, since the state at a charge of 0 may lie lower.", "Counting from the valence-band top, the study from r²SCAN's energies, in the same gap, has (+1/−1) unsettled at 1.03 eV.", "At a charge of −1, it has 1 S at 2.12 Å and 2 Pd at 2.34 Å, where S had 1 S at 2.09 Å and 2 Pd at 2.35 Å. At a charge of +1, it has 1 S at 2.02 Å and 2 Pd at 2.24 Å, where S had 1 S at 2.09 Å and 2 Pd at 2.35 Å, and lies 0.4 Å off the site.", "The remaining notes are on the crystal's structure and ground state.", "At its size, the gap in r²SCAN is typically 20 to 40% too narrow, by our tests, and can be under half the real one."]}, "run_times": {"this_property": ["Our DFT code, r²SCAN single point (14 atoms, 36 k-points): 8 s on 4 vCPUs (AMD EPYC).", "Our DFT code, HSE06 single point with band energies (14 atoms, 48 k-points, bands at 3 k-points): 3.5 min on 16 vCPUs (AMD EPYC).", "Our DFT code, r²SCAN single point with band energies (14 atoms, 72 k-points, bands at 4 k-points): 13 s on 4 vCPUs (AMD EPYC).", "Our DFT code, r²SCAN DFPT Γ-point phonons, permittivity and Born charges with their ground state (14 atoms, 72 k-points, further k-points of its own for the field's response): 58 s on 16 vCPUs (AMD EPYC).", "pydefect, finite-size charge corrections, 27 runs: 2 to 3 s each on 4 vCPUs (AMD EPYC), summing to 59 s.", "Its runs, timed or not, include those on the perfect crystal, and the semilocal search for the defect's structures."]}}